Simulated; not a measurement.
{"formula": "Ag2GeF7", "space_group": "C2/c", "property": "band gap and magnetic moments under pressure", "method": {"name": "r²SCAN, from cells of slightly less and more volume with the shape and atoms relaxed, at 0 K", "program": "dft", "known_error": "In our tests of r²SCAN on nine mostly stiff crystals without moments, the gap's dE/d ln V was on average 1.0 eV from the measured one and its dE/dP 7 meV per GPa, though a soft crystal's error per GPa can be many times that, and those tests say nothing of a magnet's slopes."}, "notes": ["The remaining notes are on the crystal's structure and ground state.", "r²SCAN can choose the wrong magnetic order, or give one to a crystal that really has none."], "caution": "Some of these results are doubtful; see the notes after them.", "structure": {"cell": {"a": 9.23, "b": 8.053, "c": 9.446, "beta": 113.19}, "sites": [["Ag", "8f", 0.116, 0.1781, 0.1255], ["Ge", "4e", 0, 0.8117, 0.25], ["F", "4e", 0, 0.2857, 0.25], ["F", "8f", 0.0865, 0.026, 0.8951], ["F", "8f", 0.0986, 0.3388, 0.895], ["F", "8f", 0.1682, 0.179, 0.6989]], "relaxed_in": "r²SCAN", "starting_structure": "a calculated one from the Alexandria database"}, "values": {"gap_slope_with_pressure_meV_per_GPa": -162, "gap_slope_with_log_volume_eV": 1.1, "least_direct_gap_slope_with_log_volume_eV": 0.78, "log_moment_slope_with_log_volume": -0.04, "hydrostatic_bulk_modulus_GPa": 6.8}, "ground_state": {"method": "r²SCAN", "program": "dft", "energy_above_hull_meV_per_atom": 63, "band_gap_eV": 0.63, "magnetic_order": "antiferromagnetic", "kind_of_order_is_decided_in_this_method": false}, "notes_on_the_results": {"notes": ["With 2% less and more volume (steps of 0.02 in ln V), and the shape and atoms relaxed, in the same magnetic order, the pressure changes by +0.16 and −0.11 GPa, which is a bulk modulus of 6.8 GPa. Each 1% of volume changes a by 0.12%, b by 0.80% and c by 0.35%, and the angles too.", "The r²SCAN gap changes by −22 meV when squeezed and by +22 meV when stretched, so dE/d ln V is 1.10 eV and dE/dP is −162.1 meV per GPa.", "The least direct gap changes by −15 meV when squeezed and by +16 meV when stretched, so its dE/d ln V is 0.78 eV and its dE/dP is −115.4 meV per GPa.", "The integral of the spin density's size, which is 0.10 μB per atom, changes by +0.06% when squeezed and by −0.09% when stretched, so d ln m/d ln V is −0.04.", "Its elastic constants didn't settle whether the structure is mechanically stable, and these results are for it with its symmetry kept.", "A slope of under 1 eV in the volume is within the method's error, so even its sign is unsure.", "The remaining notes are on the crystal's structure and ground state.", "The crystal's relaxation moved far from the starting structure.", "The magnetic order is undecided, since the lowest states are too close to rank with confidence.", "The gap depends on the order: in r²SCAN and on the same k-points, another state, with a net moment of 1.0 μB per formula unit, has a gap that is 0.12 eV narrower.", "Where a spin is spread over several atoms, as here, the gap in r²SCAN was typically about half of HSE06's in our tests."]}, "run_times": {"this_property": ["r²SCAN relaxation in a fixed cell, 9 runs (20 atoms, 128 k-points, spin-polarised): from 49 s (3 steps) to 99 s (6 steps) on 16 vCPUs (AMD EPYC), summing to 11 min.", "r²SCAN single point with band energies, 3 runs (20 atoms, 128 k-points, bands at 58 k-points, spin-polarised): 40 to 43 s each on 16 vCPUs (AMD EPYC), summing to 2.1 min.", "Together these used 3.4 vCPU-hours."]}}